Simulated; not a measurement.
{"subject": "A step of wet etching: the Ge–Ge bond of Ge(GeH₃)(OH)₂–GeH₃, attacked in water by HF₂⁻, with 1 further water molecule", "context": "The cluster is a free molecule that stands for one site of germanium, with no lattice to hold it. The etchant is met in buffered and dilute HF. Clusters and etchants are crossed systematically, so this needn't be a workable etch, and one step's rate isn't a film's etch rate.", "cluster_smiles": "[OH][Ge:1]([OH])([GeH3])[GeH3:2]", "etchant_smiles": "[F-:3].F", "numbered_atoms": "1 is the centre, 2 leaves it, and 3 or an atom like it attacks. Protons on N, O, S and halogens are free to move, so the names are of the starting forms.", "total_charge": -1, "method": {"search": "A learned potential (OrbMol-v2), with a correction for the solvent that we fitted to DFT, searched at random for the complexes, intermediates and saddles, with protons passing directly or by way of the other molecules. It kept only paths on which the named etchant breaks the named bond, though a water may bind the centre too, and which leave the cluster's other bonds whole. So an attack by another of the molecules, on another bond or on a capping group may be faster. Most of that search ran on a quicker network that we taught to copy the potential, which then refined the lowest. All structures are closed shells, so no path by way of radicals, or of the solid's own electrons and holes, was searched.", "structures_and_vibrations": "B3LYP-D4 in PySCF, in a C-PCM continuum of water with SMD's radii (but at least 2 Å for metals), then converged the lowest candidates, followed each saddle downhill to both its ends by relaxations in short steps, and gave the vibrations, by differences of its forces. Its basis is def2-SVP on H to F, and def2-TZVP on heavier atoms without the main groups' f functions, with diffuse functions on N, chalcogens and halogens. Every structure, vibration and energy here is from DFT or beyond. ", "energies": "Final energies are single points by PySCF, in the def2-TZVPD basis with density fitting, in SMD's continuum of water at 25 °C, with SMD18's radii for Br and I and at least 2 Å for each metal. Elements past Kr have def2's scalar-relativistic core potentials, and there is no other relativity, no spin–orbit coupling and no counterpoise correction. The second continuum is C-PCM, with 1.2 times the van der Waals radii (1.32 Å for H, and at least 2.4 Å for metals) and no surface tensions. The values in a vacuum are on the same structures. There most ions with two or more negative charges don't bind their last electrons, which only the basis holds in. CCSD(T) is a composite estimate of its basis limit in a vacuum, with ωB97M-V's solvation energy added: Hartree–Fock in quadruple zeta, MP2's correlation extrapolated from triple and quadruple zeta (both by PySCF), and Psi4's DLPNO-CCSD(T) less its local MP2 in triple zeta, with its normal cut-offs, but for a tight one on pairs and looser ones on triples. The bases are jun-cc-pV(n+d)Z for H, B to F and Al to Cl, cc-pwCVnZ for the d block, and aug-cc-pwCVnZ less its highest diffuse shell for the heavier p block, with core potentials from Cu on. The d block's outer cores and the heavier p block's d shells are correlated, and other cores are frozen. On 14 small reactions of ours, the local approximation was 0.014 eV (0.6% of their mean size) from canonical CCSD(T) on average, and at most 0.04 eV (3%), and bound every complex a little too weakly.", "charges_and_bond_orders": "Charges, Wiberg's bond orders (both in intrinsic atomic orbitals) and frontier levels are ωB97M-V's in SMD. Atoms are numbered by their lines in that point's own structure, and angles are in degrees.", "free_energies": "A free energy adds to each method's energy the zero-point and thermal terms of a rigid rotor and harmonic oscillator, with Grimme's free-rotor entropy for soft modes, at 1 mol/L. Each state is the lowest arrangement that was found for it, with no symmetry number or entropy of conformers, so values are for one bond. Changes of conformer and of hydrogen bonds, the moves of protons away from an intermediate's centre or within the reactants' and products' complexes, and a metal's uptake of water are all taken to be fast.", "barriers_and_rates": "The barrier is the largest rise in free energy along the path, from the separate reactants, their complex, or any intermediate that is reached before that rise's top. B3LYP-D4, with estimated thermal terms, judges which minima off the path are so reached. But where such a minimum seemed deep enough to raise the barrier, and its way in lay within about 30 kJ/mol of that top, ωB97M-V at 25 °C settles it for all methods. Every method's barrier is along the path that is lowest by ωB97M-V, which needn't be its own lowest. Rates are Eyring's, with no tunnelling or recrossing. The continuum is that of pure water at 25 °C at every temperature, which is a rough stand-in for a hot or concentrated bath, and its own entropy is counted in the energy. Bringing molecules together costs a gas's entropy here, so a barrier from the separate reactants probably grows too fast with temperature, by roughly 15 kJ/mol in 100 K, and these rates give no reliable activation energy."}, "known_errors": "These calculations missed their check against measurements, in every method. On 31 measured rates of molecules in water, ωB97M-V's barriers are 13 kJ/mol (17%) off on average, which is over a hundredfold in rate. It orders 49 of 53 clearly different pairs of molecules' rates rightly, but its differences are about as far off as the measured ones are large. Against 19 etch rates of Si, Ge and their compounds, each taken as one site's barrier, it's 27 kJ/mol (30%) off, and orders only 16 of 21 clear pairs rightly, so it doesn't predict selectivities. Its 22 activation energies are 30 kJ/mol (51%) too low on average. No molecule tested an oxidation, fluoride's attack on Si, or any bond of Si or Ge but Si–O, and nothing tested HfO₂, ZrO₂, a low-k film or any III–V compound but AlN. For bonds of Ge, ωB97M-V rightly makes SiGe slower than Si in TMAH, but with a barrier 40 kJ/mol (46%) too high. That of Ge in H₂O₂ is 57 (83%) too high, which wrongly makes it slower than Si there, though it really etches far faster. The continuum alone hydrates a small ion too weakly, so with few waters the separate reactants lie too high, by tens of kJ/mol where there are none, and the levels above them are too low. The barrier can still be much higher, with so little water to carry a proton or hydrate the group that leaves. In our own tests, three new searches in place of the one, with an earlier and less thorough way of following them up, moved 102 barriers by 4 kJ/mol (6%) on average, 13 of them by over 10, and by at most 26. Converging and vibrating the structures again in a triple-zeta basis on every atom moved 21 smaller cases' barriers by 1.2 kJ/mol (1.4%) on average, and by at most 4. The forces leave out the grid's response. Adding it, on a finer grid, moved 34 structures' free energies by 0.3 kJ/mol on average (0.4% of a typical barrier), and by at most 3.", "separate_reactants": {"about": "The zero of every level is the cluster alone at 1 mol/L, and the etchant together with its waters at 1 mol/L, each in the continuum.", "cluster": {"centre": "Ge2", "centre's_charge": 0.92, "centre's_neighbours": [{"atoms": "Ge2–Ge5", "group": "GeH₃, which leaves", "length_ang": 2.448, "bond_order": 0.93, "charge": 0.25}, {"atoms": "Ge2–O1", "group": "OH", "length_ang": 1.833, "bond_order": 0.74, "charge": -0.89, "hydrogen_bonds_accepted": 0, "angle_from_the_leaving_atom": 109}, {"atoms": "Ge2–O3", "group": "OH", "length_ang": 1.833, "bond_order": 0.74, "charge": -0.89, "hydrogen_bonds_accepted": 0, "angle_from_the_leaving_atom": 109}, {"atoms": "Ge2–Ge4", "group": "GeH₃", "length_ang": 2.439, "bond_order": 0.95, "charge": 0.28, "angle_from_the_leaving_atom": 123}], "highest_filled_eV": -9.224, "lowest_empty_eV": 0.907}, "etchant_with_its_waters": {"molecules": "HF₂⁻ + H₂O", "highest_filled_eV": -11.22, "imaginary_modes_counted_as_real_per_cm": ["16i"]}}, "mechanism": "associative: the centre takes a new group, and the bond breaks afterwards", "lowest_path_found": [{"point": "the reactants' complex", "molecules": "Ge₃H₈O₂ + HF₂⁻ + H₂O", "free_energy_at_25_C_kJ_per_mol": {"ωB97M-V": 17.5, "PBE0-D3(BJ)": 15.5, "r²SCAN-D4": 10.4, "LC-ωPBE-D3(BJ)": 21.1, "ωB97M-V in C-PCM": 13.2}, "energy_without_thermal_terms_by_ωB97M-V_kJ_per_mol": -40.3, "centre": "Ge2", "centre's_charge": 0.92, "centre's_neighbours": [{"atoms": "Ge2–Ge5", "group": "GeH₃, which leaves", "length_ang": 2.45, "bond_order": 0.92, "charge": 0.23}, {"atoms": "Ge2–O1", "group": "OH", "length_ang": 1.822, "bond_order": 0.76, "charge": -0.92, "hydrogen_bonds_accepted": 0, "angle_from_the_leaving_atom": 110}, {"atoms": "Ge2–O3", "group": "OH", "length_ang": 1.822, "bond_order": 0.76, "charge": -0.91, "hydrogen_bonds_accepted": 0, "angle_from_the_leaving_atom": 109}, {"atoms": "Ge2–Ge4", "group": "GeH₃", "length_ang": 2.438, "bond_order": 0.95, "charge": 0.27, "angle_from_the_leaving_atom": 120}]}, {"point": "saddle 1", "what": "Between the two ends of its descents, Ge2–F7 forms.", "unstable_mode_per_cm": "73i", "that_mode_mostly_changes": ["Ge2–F7"], "free_energy_at_25_C_kJ_per_mol": {"ωB97M-V": 56.9, "PBE0-D3(BJ)": 60.0, "r²SCAN-D4": 54.3, "LC-ωPBE-D3(BJ)": 61.4, "ωB97M-V in C-PCM": 56.0}, "energy_without_thermal_terms_by_ωB97M-V_kJ_per_mol": -1.9, "centre": "Ge2", "centre's_charge": 0.93, "centre's_neighbours": [{"atoms": "Ge2–Ge5", "group": "GeH₃, which leaves", "length_ang": 2.442, "bond_order": 0.93, "charge": 0.27}, {"atoms": "Ge2–O1", "group": "OH", "length_ang": 1.871, "bond_order": 0.66, "charge": -0.8, "hydrogen_bonds_accepted": 1, "angle_from_the_leaving_atom": 103}, {"atoms": "Ge2–O3", "group": "OH", "length_ang": 1.821, "bond_order": 0.73, "charge": -0.92, "hydrogen_bonds_accepted": 0, "angle_from_the_leaving_atom": 112}, {"atoms": "Ge2–Ge4", "group": "GeH₃", "length_ang": 2.448, "bond_order": 0.93, "charge": 0.25, "angle_from_the_leaving_atom": 123}, {"atoms": "Ge2–F7", "group": "F", "length_ang": 2.791, "bond_order": 0.07, "charge": -0.76, "hydrogen_bonds_accepted": 2, "angle_from_the_leaving_atom": 81}]}, {"point": "intermediate 1", "what": "an adduct", "molecules": "Ge₃H₈O₂F⁻ + HF + H₂O", "free_energy_at_25_C_kJ_per_mol": {"ωB97M-V": 35.7, "PBE0-D3(BJ)": 41.6, "r²SCAN-D4": 31.3, "LC-ωPBE-D3(BJ)": 42.8, "ωB97M-V in C-PCM": 29.8}, "energy_without_thermal_terms_by_ωB97M-V_kJ_per_mol": -20.4, "centre": "Ge2", "centre's_charge": 0.96, "centre's_neighbours": [{"atoms": "Ge2–Ge5", "group": "GeH₃, which leaves", "length_ang": 2.441, "bond_order": 0.93, "charge": 0.25}, {"atoms": "Ge2–O1", "group": "OH", "length_ang": 1.99, "bond_order": 0.49, "charge": -0.82, "hydrogen_bonds_accepted": 1, "angle_from_the_leaving_atom": 94}, {"atoms": "Ge2–O3", "group": "OH", "length_ang": 1.836, "bond_order": 0.71, "charge": -0.9, "hydrogen_bonds_accepted": 0, "angle_from_the_leaving_atom": 117}, {"atoms": "Ge2–Ge4", "group": "GeH₃", "length_ang": 2.443, "bond_order": 0.93, "charge": 0.24, "angle_from_the_leaving_atom": 126}, {"atoms": "Ge2–F7", "group": "F", "length_ang": 2.067, "bond_order": 0.31, "charge": -0.68, "hydrogen_bonds_accepted": 1, "angle_from_the_leaving_atom": 87}]}, {"point": "saddle 2", "what": "Between the two ends of its descents, Ge2–Ge5 breaks.", "unstable_mode_per_cm": "34i", "that_mode_mostly_changes": ["Ge2–Ge5"], "free_energy_at_25_C_kJ_per_mol": {"ωB97M-V": 107.7, "PBE0-D3(BJ)": 112.9, "r²SCAN-D4": 105.7, "LC-ωPBE-D3(BJ)": 131.5, "ωB97M-V in C-PCM": 99.9}, "energy_without_thermal_terms_by_ωB97M-V_kJ_per_mol": 53.6, "centre": "Ge2", "centre's_charge": 1.37, "centre's_neighbours": [{"atoms": "Ge2–Ge5", "group": "GeH₃, which leaves", "length_ang": 3.649, "bond_order": 0.08, "charge": -0.38}, {"atoms": "Ge2–O1", "group": "OH", "length_ang": 1.794, "bond_order": 0.77, "charge": -0.88, "hydrogen_bonds_accepted": 0, "angle_from_the_leaving_atom": 70}, {"atoms": "Ge2–O3", "group": "OH", "length_ang": 1.812, "bond_order": 0.71, "charge": -0.82, "hydrogen_bonds_accepted": 1, "angle_from_the_leaving_atom": 88}, {"atoms": "Ge2–Ge4", "group": "GeH₃", "length_ang": 2.439, "bond_order": 0.91, "charge": 0.29, "angle_from_the_leaving_atom": 78}, {"atoms": "Ge2–F6", "group": "F", "length_ang": 1.796, "bond_order": 0.59, "charge": -0.6, "hydrogen_bonds_accepted": 0, "angle_from_the_leaving_atom": 166}], "other_imaginary_modes_counted_as_real_per_cm": ["14i"]}, {"point": "intermediate 2", "what": "an intermediate with the bond broken and a new group on the centre", "molecules": "Ge₂H₅O₂F + GeH₃⁻ + HF + H₂O", "free_energy_at_25_C_kJ_per_mol": {"ωB97M-V": 106.7, "PBE0-D3(BJ)": 110.8, "r²SCAN-D4": 103.3, "LC-ωPBE-D3(BJ)": 130.0, "ωB97M-V in C-PCM": 100.7}, "energy_without_thermal_terms_by_ωB97M-V_kJ_per_mol": 55.1, "centre": "Ge2", "centre's_charge": 1.39, "centre's_neighbours": [{"atoms": "Ge2–Ge5", "group": "GeH₃, which leaves", "length_ang": 3.927, "bond_order": 0, "charge": -0.38}, {"atoms": "Ge2–O1", "group": "OH", "length_ang": 1.789, "bond_order": 0.78, "charge": -0.89, "hydrogen_bonds_accepted": 0, "angle_from_the_leaving_atom": 59}, {"atoms": "Ge2–O3", "group": "OH", "length_ang": 1.813, "bond_order": 0.71, "charge": -0.82, "hydrogen_bonds_accepted": 1, "angle_from_the_leaving_atom": 94}, {"atoms": "Ge2–Ge4", "group": "GeH₃", "length_ang": 2.44, "bond_order": 0.91, "charge": 0.29, "angle_from_the_leaving_atom": 78}, {"atoms": "Ge2–F6", "group": "F", "length_ang": 1.786, "bond_order": 0.61, "charge": -0.59, "hydrogen_bonds_accepted": 0, "angle_from_the_leaving_atom": 158}]}, {"point": "saddle 3", "what": "Between the two ends of its descents, H9 moves from O1 to Ge5 and H17 moves from F7 to O1.", "unstable_mode_per_cm": "1262i", "that_mode_mostly_changes": ["O1–H9", "Ge5–H9"], "free_energy_at_25_C_kJ_per_mol": {"ωB97M-V": 112.8, "PBE0-D3(BJ)": 112.3, "r²SCAN-D4": 95.2, "LC-ωPBE-D3(BJ)": 128.4, "ωB97M-V in C-PCM": 110.7}, "energy_without_thermal_terms_by_ωB97M-V_kJ_per_mol": 78.3, "centre": "Ge2", "centre's_charge": 1.37, "centre's_neighbours": [{"atoms": "Ge2–Ge5", "group": "GeH₃, which leaves", "length_ang": 4.179, "bond_order": 0, "charge": -0.14}, {"atoms": "Ge2–O1", "group": "OH", "length_ang": 1.778, "bond_order": 0.81, "charge": -0.85, "hydrogen_bonds_accepted": 1, "angle_from_the_leaving_atom": 42}, {"atoms": "Ge2–O3", "group": "OH", "length_ang": 1.795, "bond_order": 0.8, "charge": -0.86, "hydrogen_bonds_accepted": 0, "angle_from_the_leaving_atom": 71}, {"atoms": "Ge2–Ge4", "group": "GeH₃", "length_ang": 2.436, "bond_order": 0.92, "charge": 0.31, "angle_from_the_leaving_atom": 157}, {"atoms": "Ge2–F6", "group": "F", "length_ang": 1.821, "bond_order": 0.55, "charge": -0.59, "hydrogen_bonds_accepted": 1, "angle_from_the_leaving_atom": 91}], "other_changing_bonds": [{"atoms": "O1–H9", "length_ang": 1.223, "bond_order": 0.41}, {"atoms": "O1–H17", "length_ang": 1.312, "bond_order": 0.34}, {"atoms": "Ge5–H9", "length_ang": 1.871, "bond_order": 0.52}, {"atoms": "F7–H17", "length_ang": 1.065, "bond_order": 0.48}]}, {"point": "the products' complex", "molecules": "Ge₂H₅O₂F₂⁻ + GeH₄ + H₂O", "free_energy_at_25_C_kJ_per_mol": {"ωB97M-V": -15.0, "PBE0-D3(BJ)": 9.6, "r²SCAN-D4": -12.6, "LC-ωPBE-D3(BJ)": -3.0, "ωB97M-V in C-PCM": -15.1}, "energy_without_thermal_terms_by_ωB97M-V_kJ_per_mol": -66.8, "centre": "Ge2", "centre's_charge": 1.41, "centre's_neighbours": [{"atoms": "Ge2–Ge5", "group": "GeH₄, which leaves", "length_ang": 4.355, "bond_order": 0, "charge": 0.39}, {"atoms": "Ge2–O1", "group": "OH", "length_ang": 1.819, "bond_order": 0.72, "charge": -0.9, "hydrogen_bonds_accepted": 0}, {"atoms": "Ge2–O3", "group": "OH", "length_ang": 1.817, "bond_order": 0.72, "charge": -0.88, "hydrogen_bonds_accepted": 0}, {"atoms": "Ge2–Ge4", "group": "GeH₃", "length_ang": 2.435, "bond_order": 0.9, "charge": 0.22}, {"atoms": "Ge2–F6", "group": "F", "length_ang": 1.984, "bond_order": 0.37, "charge": -0.66, "hydrogen_bonds_accepted": 1}, {"atoms": "Ge2–F7", "group": "F", "length_ang": 1.88, "bond_order": 0.46, "charge": -0.67, "hydrogen_bonds_accepted": 0}], "imaginary_modes_counted_as_real_per_cm": ["17i"]}], "barrier": {"at_25_C_kJ_per_mol": {"ωB97M-V": 112.8, "PBE0-D3(BJ)": 112.9, "r²SCAN-D4": 105.7, "LC-ωPBE-D3(BJ)": 131.5, "ωB97M-V in C-PCM": 110.7}, "range_over_the_methods_kJ_per_mol": 25.8, "that_range_as_percent_of_ωB97M-V's_barrier": 23, "by_ωB97M-V_it_runs": "from the separate reactants to saddle 3", "its_parts_by_ωB97M-V_kJ_per_mol": {"energy_in_a_vacuum": -21.9, "the_continuum": 100.2, "zero_point_energy": -12.4, "thermal_enthalpy": 1.4, "minus_T_times_entropy": 45.5}, "the_same_rise_by_the_structures'_B3LYP-D4_kJ_per_mol": 122.5}, "rates": [{"celsius": 25, "barrier_by_ωB97M-V_kJ_per_mol": 112.8, "log10_of_the_rate_per_second_with_1_mol_per_L_of_etchant": {"ωB97M-V": -7.0, "PBE0-D3(BJ)": -7.0, "r²SCAN-D4": -5.7, "LC-ωPBE-D3(BJ)": -10.2, "ωB97M-V in C-PCM": -6.6}, "log10_of_the_dilute_rate_constant_from_the_separate_reactants_by_ωB97M-V_L_per_mol_s": -7.0}, {"celsius": 80, "barrier_by_ωB97M-V_kJ_per_mol": 121.7, "log10_of_the_rate_per_second_with_1_mol_per_L_of_etchant": {"ωB97M-V": -5.1, "PBE0-D3(BJ)": -5.2, "r²SCAN-D4": -4.2, "LC-ωPBE-D3(BJ)": -8.0, "ωB97M-V in C-PCM": -4.8}}], "net_reaction": {"about": "That bond's reaction with the neutral reagent, between separate molecules in the continuum with no explicit water, each at 1 mol/L but for water, which is pure. Against eight measured equilibria, ωB97M-V's net reactions are 28 kJ/mol (109%) too favourable for the four in which HF replaces a borate's OH, and 6 (47%) off on average for the rest. Against the NBS tables (Wagman et al., J. Phys. Chem. Ref. Data 11, Suppl. 2, 1982), ωB97M-V in SMD hydrates a lone HF 14 kJ/mol (43%) too weakly, and a water 4 kJ/mol (16%) too strongly, which by itself makes the side with HF too high.", "smiles": "F + [OH][Ge]([OH])([GeH3])[GeH3] >> [GeH4] + [OH][Ge]([OH])([F])[GeH3]", "free_energy_at_25_C_kJ_per_mol": {"ωB97M-V": -57.6, "PBE0-D3(BJ)": -43.6, "r²SCAN-D4": -58.6, "LC-ωPBE-D3(BJ)": -52.6, "CCSD(T)": -48.6, "ωB97M-V in C-PCM": -55.9}, "energy_without_thermal_terms_by_ωB97M-V_kJ_per_mol": -48.8}, "other_saddles_or_held_points": {"about": "These are the structures' own B3LYP-D4 energies, with no thermal terms, above the reactants' complex. None is on the paths above.", "list": [{"between": ["the reactants' complex", "an adduct"], "is_a_saddle": true, "energy_kJ_per_mol": 46.8, "changing_bonds_ang": ["O–H 1.40", "Ge–F 2.81", "F–H 1.02"]}, {"between": ["intermediate 2", "a side reaction's product"], "is_a_saddle": true, "energy_kJ_per_mol": 122.8, "changing_bonds_ang": ["O–H 1.43", "Ge–Ge 3.40", "F–H 1.00"]}, {"between": ["the reactants' complex", "intermediate 2"], "is_a_saddle": true, "energy_kJ_per_mol": 123.1, "changing_bonds_ang": ["Ge–Ge 3.61", "Ge–F 1.83", "F–H 1.01", "O–H 1.43"]}, {"between": ["the products' complex", "an intermediate with the bond broken and a new group on the centre"], "is_a_saddle": true, "energy_kJ_per_mol": 128.0, "changing_bonds_ang": ["O–H 1.26", "Ge–H 1.85"]}, {"between": ["the products' complex", "intermediate 1"], "is_a_saddle": true, "energy_kJ_per_mol": 137.5, "changing_bonds_ang": ["Ge–Ge 3.05", "Ge–H 2.31", "F–H 0.96"]}, {"between": ["the reactants' complex", "the products' complex"], "is_a_saddle": true, "energy_kJ_per_mol": 140.7, "changing_bonds_ang": ["Ge–Ge 3.15", "Ge–F 1.86", "F–H 0.97"]}, {"between": ["an intermediate with the bond broken and a new group on the centre", "an intermediate with the bond broken and a new group on the centre"], "is_a_saddle": true, "energy_kJ_per_mol": 145.7, "changing_bonds_ang": ["Ge–F 2.04", "O–H 1.42", "O–H 1.07"]}, {"between": ["intermediate 2", "an intermediate with the bond broken and a new group on the centre"], "is_a_saddle": true, "energy_kJ_per_mol": 150.6, "changing_bonds_ang": ["Ge–F 2.31", "F–H 1.17", "O–H 1.18"]}]}, "starts_in_the_search": 28412, "series": ["Ge–GeH₃, with OH or GeH₃ on the centre, in which what changes is the number of GeH₃ groups on the centre", "Ge(GeH₃)–GeH₃, with H or OH on the centre, in which what changes is the number of OH groups on the centre", "Ge(GeH₃)–GeH₃, with OH or F on the centre, in which what changes is the number of F groups on the centre", "M(OH)₂ with two M′H₃ groups, one of which leaves, in which what changes is the elements M and M′", "Ge(GeH₃)(OH)₂–GeH₃ with each etchant"], "structures_ang": {"the separate cluster": ["O -1.349 -1.132 1.211", "Ge -0.415 0.057 0.174", "O -1.645 1.314 -0.341", "Ge 1.050 1.229 1.732", "Ge 0.430 -1.097 -1.813", "H -1.805 -1.797 0.670", "H -2.152 1.022 -1.116", "H 0.211 1.858 2.860", "H 2.054 0.228 2.332", "H 1.812 2.332 0.977", "H 1.154 -0.086 -2.721", "H 1.410 -2.206 -1.389", "H -0.755 -1.722 -2.577"], "the reactants' complex": ["O 1.873 0.510 -0.573", "Ge 0.486 0.716 0.591", "O 0.368 -0.844 1.525", "Ge 1.251 2.387 2.194", "Ge -1.596 1.088 -0.646", "F -0.236 -2.653 -2.291", "F 1.196 -0.933 -2.740", "O -1.259 -2.600 0.149", "H 1.612 -0.015 -1.367", "H -0.202 -1.498 1.052", "H 1.488 3.727 1.473", "H 2.566 1.925 2.851", "H 0.182 2.586 3.284", "H -1.558 2.484 -1.298", "H -2.787 1.029 0.330", "H -1.787 0.026 -1.743", "H 0.487 -1.783 -2.520", "H -1.199 -3.502 0.496", "H -0.886 -2.650 -0.767"], "saddle 1": ["O -1.138 1.807 1.168", "Ge -0.550 0.273 0.273", "O -1.863 -0.882 0.781", "Ge -0.710 0.826 -2.107", "Ge 1.573 -0.206 1.381", "F -1.214 1.873 3.605", "F -0.220 -2.383 -0.517", "O 1.709 -2.034 -2.149", "H -1.932 2.199 0.769", "H -1.513 -1.717 0.380", "H -1.250 -0.376 -2.899", "H -1.674 2.019 -2.270", "H 0.675 1.224 -2.648", "H 1.427 -1.471 2.246", "H 1.976 0.983 2.278", "H 2.671 -0.428 0.326", "H -1.195 1.844 2.603", "H 0.950 -2.171 -1.501", "H 2.277 -1.380 -1.718"], "intermediate 1": ["O -1.013 1.706 1.065", "Ge -0.546 -0.023 0.197", "O -2.037 -0.781 0.954", "Ge -0.807 0.797 -2.090", "Ge 1.559 -0.252 1.411", "F -1.112 1.809 3.438", "F -0.187 -1.917 -0.551", "O 1.907 -2.008 -2.160", "H -1.828 2.088 0.704", "H -2.054 -1.713 0.684", "H -1.376 -0.303 -3.008", "H -1.758 2.013 -2.123", "H 0.561 1.241 -2.648", "H 1.491 -1.489 2.331", "H 1.882 0.988 2.271", "H 2.711 -0.462 0.407", "H -1.076 1.758 2.381", "H 1.119 -1.986 -1.561", "H 2.563 -1.463 -1.701"], "saddle 2": ["O -1.392 0.213 -2.135", "Ge -1.463 0.624 -0.390", "O -1.584 -0.929 0.535", "Ge -0.109 2.389 0.609", "Ge 1.923 -0.357 -1.334", "F -3.199 1.084 -0.354", "F -2.224 -3.024 -0.569", "O 0.597 -1.348 2.034", "H -0.446 -0.012 -2.298", "H -1.960 -2.168 -0.134", "H -1.030 3.217 1.519", "H 1.006 1.702 1.402", "H 0.441 3.223 -0.553", "H 3.087 0.739 -1.290", "H 2.750 -1.392 -2.233", "H 2.377 -1.043 0.051", "H -0.794 -1.083 1.129", "H 0.729 -0.615 2.656", "H 1.291 -1.219 1.354"], "intermediate 2": ["O -1.168 0.068 -2.062", "Ge -1.504 0.612 -0.392", "O -1.704 -0.864 0.643", "Ge -0.178 2.397 0.613", "Ge 2.137 -0.359 -1.495", "F -3.228 1.041 -0.583", "F -2.716 -2.924 -0.225", "O 0.619 -1.399 1.867", "H -0.182 -0.087 -2.117", "H -2.301 -2.085 0.115", "H -1.072 3.098 1.645", "H 1.030 1.720 1.266", "H 0.232 3.336 -0.526", "H 3.127 0.845 -1.136", "H 3.237 -1.197 -2.302", "H 2.418 -1.138 -0.112", "H -0.863 -1.076 1.141", "H 0.833 -0.700 2.506", "H 1.282 -1.288 1.153"], "saddle 3": ["O -0.286 -0.822 -0.107", "Ge -0.357 0.715 0.785", "O -1.827 1.590 0.245", "Ge -0.023 0.706 3.198", "Ge -1.535 -0.776 -2.937", "F 0.974 1.688 0.013", "F 1.690 -2.139 0.002", "O 3.344 0.086 0.286", "H -0.762 -0.819 -1.234", "H -2.057 1.378 -0.677", "H 1.389 0.159 3.435", "H -0.168 2.152 3.687", "H -1.099 -0.211 3.793", "H -0.611 -0.645 -4.208", "H -2.508 0.442 -3.196", "H -2.468 -1.957 -3.408", "H 0.799 -1.557 -0.043", "H 2.851 -0.754 0.195", "H 2.654 0.764 0.171"], "the products' complex": ["O -2.582 -2.015 -1.177", "Ge -1.090 -1.145 -0.604", "O -0.349 -0.079 -1.875", "Ge -0.276 -1.340 1.682", "Ge 2.719 0.947 -0.324", "F -2.276 0.368 -0.114", "F -0.059 -2.577 -1.255", "O -1.007 2.664 0.441", "H -3.354 -1.460 -0.984", "H -0.700 0.820 -1.784", "H -1.131 -2.404 2.398", "H -0.407 0.000 2.424", "H 1.193 -1.796 1.678", "H 2.777 -0.532 -0.736", "H 4.076 1.368 0.272", "H 2.410 1.820 -1.553", "H -1.488 1.824 0.260", "H 1.622 1.142 0.736", "H -0.079 2.393 0.515"]}, "run_times": ["search by a learned potential (OrbMol-v2) plus a model of solvation, 4 runs (13 to 19 atoms): 85 to 1,423 s each on 16 vCPUs (AMD EPYC, Intel Xeon).", "convergence of saddles, with the descents to their ends, by B3LYP-D4 in C-PCM water, in PySCF, 16 runs (19 atoms): 327 to 4,518 s each on 8 vCPUs (AMD EPYC, Intel Xeon).", "relaxation of the lowest candidates by B3LYP-D4 in C-PCM water, in PySCF, 8 runs (19 atoms): 68 to 1,906 s each on 8 vCPUs (AMD EPYC, Intel Xeon).", "vibrations by B3LYP-D4 in C-PCM water, in PySCF, 8 runs (13 to 19 atoms): 180 to 694 s each on 16 vCPUs (AMD EPYC, Intel Xeon).", "def2-TZVPD single points in PySCF, in four functionals in SMD water, and in ωB97M-V also in C-PCM and a vacuum, 17 runs (2 to 19 atoms): 11 to 782 s each on 4 vCPUs (AMD EPYC, Intel Xeon).", "relaxation of the lowest candidates by B3LYP-D4 in C-PCM water, in PySCF, 5 runs (2 to 13 atoms): 12 to 264 s each on 4 vCPUs (AMD EPYC).", "search by a learned potential (OrbMol-v2) plus a model of solvation, 4 runs (2 to 10 atoms): 11 to 308 s each on 4 vCPUs (AMD EPYC).", "vibrations by B3LYP-D4 in C-PCM water, in PySCF, 4 runs (2 to 10 atoms): 7 to 180 s each on 4 vCPUs (AMD EPYC)."]}